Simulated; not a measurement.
{"material": "amorphous SiO₂/largely crystalline HfO₂ with an oxide layer of 50% Ga and 50% Mo", "family": "dipole layers between amorphous silica and largely crystalline hafnia", "design": {"dopant": "Ga", "codopant": "Mo", "share": 50}, "added_cations_1e14_per_cm2": {"Ga": 3.63, "Mo": 3.63}, "method": "Learned potentials made this structure. NEP89 quenched the two films, and PET-MAD relaxed them, and then, with every mass set to 25 u, melted the middle of the stack at 5000 K, held it at 3200 K for 4.5 ps, cooled it to 1400 K in 9 ps and then to 100 K, and relaxed it. r²SCAN at 500 eV (PAW, Γ point, dipole correction) then relaxed it for up to 12 steps, towards 0.12 eV/Å. Atoms tagged 0 stayed where the potentials put them, and those tagged 2 moved as one body. The undoped stacks' and crystalline oxides' values were calculated beforehand in the DFT code, with the same PAW files. A threshold shift is the vacuum step of a blank, which is the same stack with a layer of HfO₂, less this stack's.", "check_against_measurements": "This method missed its check: for six elements, differences between mean shifts were 0.32 V off, where 0.25 was allowed and predicting no change gives 0.44. That supports a large change's direction, and not its size. The other quantities are unchecked. No measured shift was compared for Ga. No measured shift was compared for Mo.", "limits": "There is no silicon channel, gate metal or fixed charge, and the layer was put at the interface by hand. The potentials have no explicit long-range electrostatics. PET-MAD's energies favour large dipoles more than r²SCAN's do, so it probably exaggerates differences between layers. The slab's free faces can set its gap. The melt's height is fixed by an assumed volume for each oxide, which the added thickness mostly repeats.", "note": "This is one small glass. Its step scatters from glass to glass by 0.6 to 1.2 V, depending on the layer, so only the mean of many is a prediction. A state's shares are as the DFT code divides it among the atoms, and another division would give other shares.", "zero_of_the_shifts": "The blank only adds HfO₂ to HfO₂, which should shift nothing, yet its vacuum step lies 0.26 ± 0.05 V from that of the stack with no layer, for an unknown cause. So the zero of these shifts is unsure by about that much, and those from the blank were mostly more negative than the measured ones.", "threshold_shift_of_all_cells_V": {"mean": -0.004, "standard_error": 0.075, "cells": 128, "mean_from_the_stack_with_no_layer": 0.261}, "r2SCAN": {"vacuum_step_hafnia_less_silica_eV": -1.72, "slab_gap_eV": 2.532, "highest_filled_state_shares": {"O": 0.95, "Si": 0.0, "Hf": 0.05, "Ga": 0.0, "Mo": 0.0}, "lowest_empty_state_shares": {"O": 0.4, "Si": 0.01, "Hf": 0.03, "Ga": 0.01, "Mo": 0.55}, "threshold_shift_V": 0.095, "largest_force_left_eV_per_angstrom": 0.218, "dopants": {"Ga": {"effective_coordination_number": 3.88, "oxygen_bond_angstrom": 1.854, "share_of_its_oxygens_on_Si": 0.17, "share_of_its_oxygens_on_Hf": 0.58}, "Mo": {"effective_coordination_number": 4.19, "oxygen_bond_angstrom": 1.8, "share_of_its_oxygens_on_Si": 0.33, "share_of_its_oxygens_on_Hf": 0.44}}, "Si_O_Si_bridges": 43, "oxygens_on_one_Si": 10, "O_O_bonds": 0}, "structure_from_the_learned_potentials": {"cell_angstrom": [10.5, 10.5, 30.0], "elements": "O Si O O O O O O O O O O O Si Si Si O O Si Si O O O O Si Si O Si Si O Si O Si O O O O Si O Si Si O O O Si O O O O O Si O O O O O O O Si O Si O Si O O Si Si Si Si O O O O Hf O O O Hf O O O Hf O O Hf O O Hf Hf O O Hf O O O O Hf O O O O Hf Hf O Hf O Hf Hf O Hf O O O Hf O O Hf O O Hf O O O Hf Hf O Hf O O O O Hf Hf O O Hf O O O O O Hf O O O O Ga O O O O O Ga O Mo Mo O Mo O O Mo Ga O O O O O Ga O O", "tags": "10011000111011110011001000001110011011000111110101101001111000011100110012112122211122112221111112212122222121121222112122112111221221122111222111111111111111111111111111", "positions_angstrom": [[8.022, 5.275, 14.218], [8.002, 7.991, 6.182], [7.133, 3.147, 7.552], [7.934, 6.594, 9.66], [10.181, 5.042, 12.271], [8.863, 3.274, 5.645], [6.727, 7.056, 5.795], [1.797, 2.548, 8.632], [6.87, 3.462, 12.118], [9.692, 7.598, 13.262], [0.927, 8.499, 11.418], [3.029, 1.208, 6.717], [10.179, 10.382, 12.293], [4.791, 5.063, 11.542], [0.25, 3.531, 12.063], [3.895, 1.741, 15.318], [7.755, 9.486, 5.52], [6.931, 1.698, 5.296], [6.354, 6.327, 9.353], [2.971, 9.628, 14.55], [6.109, 5.636, 7.928], [7.339, 0.576, 7.656], [0.064, 2.953, 10.564], [2.779, 5.827, 8.533], [5.842, 5.8, 6.34], [6.678, 1.872, 8.423], [9.803, 2.257, 8.1], [6.895, 0.259, 6.097], [4.219, 0.192, 11.991], [3.866, 2.684, 13.985], [3.197, 2.751, 12.493], [10.271, 7.116, 8.313], [10.006, 3.238, 6.782], [1.786, 3.513, 12.547], [5.905, 5.217, 10.399], [5.298, 10.439, 6.099], [5.505, 7.709, 9.435], [6.768, 1.956, 11.584], [10.113, 4.796, 7.228], [2.876, 5.554, 6.933], [8.895, 7.682, 8.971], [6.945, 1.977, 9.982], [1.798, 6.541, 13.247], [2.978, 1.248, 11.879], [9.292, 1.077, 12.987], [9.973, 2.52, 13.061], [8.03, 8.326, 7.766], [1.115, 6.142, 10.518], [1.516, 6.285, 6.348], [6.947, 9.64, 14.87], [10.475, 9.68, 10.816], [4.183, 9.732, 8.265], [5.504, 1.146, 12.204], [0.881, 2.665, 6.133], [4.234, 6.1, 6.21], [9.29, 8.859, 10.046], [3.57, 9.904, 20.38], [0.43, 0.426, 9.83], [2.582, 6.519, 9.96], [3.01, 3.944, 6.74], [10.464, 6.344, 6.889], [6.355, 4.455, 5.525], [4.367, 0.51, 7.303], [5.413, 5.377, 12.999], [7.983, 1.034, 12.094], [4.301, 8.786, 9.532], [2.219, 2.569, 7.052], [7.271, 3.165, 5.94], [0.4, 1.995, 9.302], [2.866, 8.085, 9.689], [9.401, 7.14, 5.883], [5.075, 1.674, 8.205], [7.499, 7.24, 20.964], [9.158, 10.018, 24.276], [7.748, 1.369, 16.967], [10.222, 4.604, 19.512], [5.658, 8.555, 22.883], [9.237, 5.95, 20.586], [2.158, 0.778, 22.696], [2.159, 3.303, 22.885], [7.409, 0.812, 24.652], [6.137, 5.414, 17.095], [7.401, 4.653, 20.351], [2.615, 4.328, 18.032], [7.408, 7.436, 23.173], [3.907, 6.062, 24.644], [5.58, 1.686, 19.183], [9.184, 0.62, 20.534], [2.159, 10.02, 24.278], [3.91, 8.87, 24.704], [9.156, 0.772, 22.694], [2.113, 8.17, 20.369], [9.199, 9.608, 18.99], [6.299, 9.202, 17.592], [9.041, 1.986, 19.057], [7.472, 1.852, 21.01], [5.372, 0.362, 20.667], [3.909, 0.812, 24.648], [2.159, 8.553, 22.886], [4.069, 7.376, 21.058], [5.659, 6.029, 22.691], [5.555, 6.01, 20.591], [3.908, 2.187, 23.177], [9.158, 3.298, 22.888], [5.659, 4.771, 24.273], [7.405, 3.622, 24.703], [3.907, 7.438, 23.175], [7.254, 3.002, 19.227], [7.407, 8.87, 24.7], [10.07, 9.088, 14.548], [9.744, 8.602, 16.356], [0.41, 3.619, 24.703], [0.28, 1.82, 21.088], [5.659, 10.021, 24.276], [9.16, 8.549, 22.885], [0.406, 6.06, 24.653], [7.584, 8.282, 19.141], [3.871, 1.94, 21.045], [9.162, 6.022, 22.692], [2.038, 0.876, 20.637], [2.153, 6.026, 22.694], [3.909, 3.621, 24.703], [4.028, 6.4, 17.093], [9.861, 4.976, 17.683], [0.408, 7.433, 23.178], [0.094, 3.124, 16.933], [3.989, 3.06, 19.171], [6.351, 7.166, 15.825], [0.409, 8.869, 24.704], [7.408, 6.063, 24.644], [7.034, 9.81, 20.346], [2.158, 4.77, 24.276], [7.407, 2.185, 23.178], [0.339, 7.228, 21.048], [0.483, 0.527, 17.183], [0.409, 2.184, 23.177], [5.658, 3.304, 22.882], [5.258, 0.926, 15.553], [1.669, 8.318, 18.363], [0.823, 9.833, 20.475], [5.661, 0.778, 22.696], [9.159, 4.77, 24.277], [0.406, 0.81, 24.648], [7.939, 4.481, 17.48], [3.34, 2.449, 16.657], [2.411, 6.295, 19.562], [9.471, 1.61, 17.264], [5.568, 3.916, 18.2], [7.372, 2.603, 14.399], [9.139, 0.452, 14.486], [1.515, 8.989, 14.506], [3.617, 6.085, 11.123], [7.096, 1.081, 15.329], [2.708, 0.63, 15.079], [0.503, 6.763, 12.233], [6.722, 4.253, 13.905], [3.857, 9.679, 13.203], [5.818, 8.816, 15.943], [9.005, 6.8, 18.731], [6.161, 6.748, 18.741], [2.45, 6.065, 17.822], [1.637, 2.067, 17.231], [4.351, 4.507, 20.418], [5.696, 4.412, 15.422], [4.585, 9.77, 10.759], [0.884, 6.071, 16.866], [4.0, 8.839, 15.594], [0.15, 9.215, 17.843], [4.167, 3.565, 11.503], [2.253, 1.92, 18.958]]}, "structure_after_r2SCAN": {"cell_angstrom": [10.5, 10.5, 30.0], "elements": "O Si O O O O O O O O O O O Si Si Si O O Si Si O O O O Si Si O Si Si O Si O Si O O O O Si O Si Si O O O Si O O O O O Si O O O O O O O Si O Si O Si O O Si Si Si Si O O O O Hf O O O Hf O O O Hf O O Hf O O Hf Hf O O Hf O O O O Hf O O O O Hf Hf O Hf O Hf Hf O Hf O O O Hf O O Hf O O Hf O O O Hf Hf O Hf O O O O Hf Hf O O Hf O O O O O Hf O O O O Ga O O O O O Ga O Mo Mo O Mo O O Mo Ga O O O O O Ga O O", "tags": "10011000111011110011001000001110011011000111110101101001111000011100110012112122211122112221111112212122222121121222112122112111221221122111222111111111111111111111111111", "positions_angstrom": [[7.94, 5.392, 14.032], [8.002, 7.991, 6.182], [7.133, 3.147, 7.552], [7.91, 6.612, 9.666], [10.078, 5.064, 12.21], [8.863, 3.274, 5.645], [6.727, 7.056, 5.795], [1.797, 2.548, 8.632], [6.808, 3.452, 12.209], [9.735, 7.639, 13.406], [0.88, 8.523, 11.456], [3.029, 1.208, 6.717], [10.183, 10.554, 12.093], [4.699, 5.076, 11.493], [0.131, 3.54, 12.033], [3.336, 2.091, 15.334], [7.755, 9.486, 5.52], [6.931, 1.698, 5.296], [6.33, 6.344, 9.354], [2.939, 9.758, 14.656], [6.109, 5.636, 7.928], [7.339, 0.576, 7.656], [-0.016, 2.884, 10.555], [2.779, 5.827, 8.533], [5.842, 5.8, 6.34], [6.678, 1.872, 8.423], [9.803, 2.257, 8.1], [6.895, 0.259, 6.097], [4.161, 0.204, 12.034], [3.714, 2.805, 13.924], [3.091, 2.786, 12.412], [10.271, 7.116, 8.313], [10.006, 3.238, 6.782], [1.689, 3.55, 12.439], [5.869, 5.244, 10.413], [5.298, 10.439, 6.099], [5.465, 7.72, 9.446], [6.748, 1.95, 11.628], [10.113, 4.796, 7.228], [2.876, 5.554, 6.933], [8.895, 7.682, 8.971], [6.958, 1.956, 10.008], [1.746, 6.484, 13.211], [2.906, 1.244, 11.892], [9.306, 1.052, 13.015], [9.878, 2.56, 13.079], [8.03, 8.326, 7.766], [1.05, 6.187, 10.505], [1.516, 6.285, 6.348], [6.645, 10.291, 15.442], [10.491, 9.703, 10.75], [4.183, 9.732, 8.265], [5.429, 1.177, 12.161], [0.881, 2.665, 6.133], [4.234, 6.1, 6.21], [9.288, 8.859, 10.031], [3.363, 10.1, 20.654], [0.493, 0.376, 9.692], [2.505, 6.545, 9.936], [3.01, 3.944, 6.74], [10.464, 6.344, 6.889], [6.355, 4.455, 5.525], [4.367, 0.51, 7.303], [5.264, 5.385, 12.978], [7.888, 1.034, 12.289], [4.247, 8.789, 9.541], [2.219, 2.569, 7.052], [7.271, 3.165, 5.94], [0.403, 1.971, 9.283], [2.798, 8.102, 9.632], [9.401, 7.14, 5.883], [5.075, 1.674, 8.205], [7.23, 7.445, 21.266], [8.886, 10.173, 24.561], [7.316, 1.97, 17.393], [9.942, 4.851, 19.767], [5.386, 8.71, 23.168], [8.977, 6.159, 20.875], [1.886, 0.933, 22.981], [1.887, 3.458, 23.169], [7.136, 0.967, 24.937], [5.804, 5.678, 17.286], [7.115, 4.885, 20.594], [2.412, 4.511, 18.291], [7.135, 7.591, 23.457], [3.634, 6.218, 24.928], [5.3, 1.946, 19.47], [8.825, 0.827, 20.818], [1.886, 10.175, 24.562], [3.637, 9.025, 24.988], [8.884, 0.927, 22.978], [1.898, 8.323, 20.621], [8.902, 9.842, 19.234], [5.979, 9.548, 18.069], [8.746, 2.219, 19.386], [7.16, 2.066, 21.291], [5.126, 0.592, 20.942], [3.636, 0.967, 24.932], [1.886, 8.708, 23.17], [3.821, 7.57, 21.361], [5.387, 6.184, 22.976], [5.308, 6.221, 20.863], [3.636, 2.342, 23.462], [8.886, 3.453, 23.172], [5.386, 4.927, 24.558], [7.133, 3.777, 24.987], [3.634, 7.594, 23.459], [6.953, 3.239, 19.432], [7.135, 9.025, 24.984], [10.151, 9.05, 14.77], [9.702, 8.728, 16.596], [0.137, 3.774, 24.987], [0.021, 1.947, 21.359], [5.387, 10.176, 24.561], [8.888, 8.704, 23.169], [0.133, 6.215, 24.937], [7.301, 8.496, 19.473], [3.586, 2.126, 21.329], [8.889, 6.177, 22.976], [1.778, 1.056, 20.869], [1.88, 6.182, 22.978], [3.637, 3.777, 24.987], [3.782, 6.572, 17.214], [9.53, 5.283, 17.958], [0.136, 7.588, 23.462], [-0.353, 3.41, 17.295], [3.724, 3.327, 19.52], [6.371, 7.551, 16.211], [0.137, 9.024, 24.989], [7.135, 6.218, 24.929], [6.83, 10.044, 20.708], [1.886, 4.926, 24.56], [7.135, 2.34, 23.463], [0.108, 7.395, 21.32], [0.122, 0.803, 17.507], [0.136, 2.339, 23.461], [5.386, 3.459, 23.167], [4.665, 1.6, 16.103], [1.429, 8.451, 18.594], [0.649, 9.983, 20.606], [5.389, 0.933, 22.98], [8.886, 4.925, 24.561], [0.134, 0.965, 24.933], [7.607, 4.824, 17.769], [2.382, 2.969, 16.256], [2.324, 6.504, 19.759], [9.104, 1.858, 17.587], [5.22, 4.162, 18.405], [7.173, 2.757, 14.613], [9.367, 0.346, 14.468], [1.603, 8.897, 14.662], [3.553, 6.124, 11.093], [6.423, 1.718, 15.853], [2.466, 0.745, 15.016], [0.431, 6.777, 12.245], [6.606, 4.392, 13.918], [3.89, 9.78, 13.352], [5.697, 9.157, 16.378], [8.744, 7.064, 19.039], [5.878, 7.0, 19.015], [2.221, 6.258, 18.021], [1.228, 2.404, 17.507], [4.112, 4.704, 20.797], [5.704, 4.786, 15.515], [4.451, 9.709, 10.836], [0.645, 6.216, 17.118], [3.947, 9.173, 15.86], [-0.081, 9.446, 18.147], [4.087, 3.575, 11.423], [2.085, 2.075, 19.12]]}, "run_times": ["melt and quench of 2 cells with the learned potential PET-MAD, 64 runs (170 atoms): 2,516 to 6,238 s each on 4 vCPUs (AMD EPYC, Intel Xeon).", "r²SCAN relaxation, 128 runs (170 atoms): 104 to 777 s each on 16 vCPUs (AMD EPYC, Intel Xeon).", "HSE06 single point, 4 runs (170 atoms): 717 to 987 s each on 16 vCPUs (AMD EPYC, Intel Xeon)."]}